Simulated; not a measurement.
{"series": "Loss of C2H4 from Co(C2H4)2Z as a neutral molecule, in the gas", "what_changes": "the ligand Z, which stays", "about": "These values are gathered from the members' own records, and the series may have further members that aren't given here. A pair of members is compared in the methods that have both. The methods disagree on it if two put it in opposite orders, each by more than any stated margin, and it's otherwise too close to tell if one is within that margin. Signs are counted likewise. A percentage is null where the mean size is within the margin. Agreement between methods doesn't show that they're right.", "quantities": [{"quantity": "the reaction's enthalpy at 298 K, in kJ/mol", "methods_and_checks": ["Single points, in Gaussian bases, on PBE0-D3(BJ) structures, with shared vibrational and spin–orbit terms. CCSD(T) is in a triple-zeta basis, with MP2's correction to quadruple zeta. A member may never have been made. The check that follows covers only the members that are marked as within it. On 25 measured binding enthalpies of neutral ligands (mostly CO on transition metals, and amines and ethers on group 13), ωB97M-V is off by a mean of 13 kJ/mol (12%), and misses the marks that were set beforehand."], "members": [{"member": "CoCp(C2H4)2 (Z = Cp)", "note": "It's within the check. ωB97M-V's reaction energy is 74 kJ/mol below CCSD(T)'s 128 (both electronic), so the main value is unsure. CCSD(T) is unsure for CoCp(C2H4)2, whose T1 diagnostic is 0.042. Its own record has more doubts. ", "ωB97M-V": 45.0, "PBE0-D3(BJ)": 51.6, "r²SCAN-D4": 107.2, "ωB97M(2)": 237.0, "CCSD(T)": 118.6}, {"member": "Co(MeCp)(C2H4)2 (Z = MeCp, methylcyclopentadienyl)", "note": "It's within the check. ωB97M-V's reaction energy is 71 kJ/mol below CCSD(T)'s 132 (both electronic), so the main value is unsure. CCSD(T) is unsure for Co(MeCp)(C2H4)2, whose T1 diagnostic is 0.041. Its own record has more doubts.", "ωB97M-V": 48.4, "PBE0-D3(BJ)": 54.3, "r²SCAN-D4": 107.7, "ωB97M(2)": 237.9, "CCSD(T)": 119.9}, {"member": "Co(acac)(C2H4)2 (Z = acac, acetylacetonato)", "note": "It's within the check. The methods disagree on the spin of Co(acac)(C2H4)2: the singlet is lower in ωB97M(2). Every value is for the triplet.", "ωB97M-V": 49.6, "PBE0-D3(BJ)": 55.5, "r²SCAN-D4": 70.4, "ωB97M(2)": 70.3, "CCSD(T)": 60.5}], "agreement": {"margin": 4.0, "all methods": {"on_each_member's_sign": {"agree": 3, "disagree": 0}, "on_each_pair's_order": {"agree": 0, "disagree": 1, "too_close_to_tell": 2}}, "PBE0-D3(BJ) against ωB97M-V": {"on_each_member's_sign": {"agree": 3, "disagree": 0}, "on_each_pair's_order": {"agree": 0, "disagree": 0, "too_close_to_tell": 3}, "mean_difference": 6.13, "mean_absolute_difference_as_percent_of_the_mean_size": 12.9, "mean_absolute_difference_in_changes_between_members_as_percent_of_their_mean_size": null}, "r²SCAN-D4 against ωB97M-V": {"on_each_member's_sign": {"agree": 3, "disagree": 0}, "on_each_pair's_order": {"agree": 0, "disagree": 1, "too_close_to_tell": 2}, "mean_difference": 47.4, "mean_absolute_difference_as_percent_of_the_mean_size": 99.5, "mean_absolute_difference_in_changes_between_members_as_percent_of_their_mean_size": null}, "ωB97M(2) against ωB97M-V": {"on_each_member's_sign": {"agree": 3, "disagree": 0}, "on_each_pair's_order": {"agree": 0, "disagree": 1, "too_close_to_tell": 2}, "mean_difference": 134.0, "mean_absolute_difference_as_percent_of_the_mean_size": 281.3, "mean_absolute_difference_in_changes_between_members_as_percent_of_their_mean_size": null}, "CCSD(T) against ωB97M-V": {"on_each_member's_sign": {"agree": 3, "disagree": 0}, "on_each_pair's_order": {"agree": 0, "disagree": 1, "too_close_to_tell": 2}, "mean_difference": 52.0, "mean_absolute_difference_as_percent_of_the_mean_size": 109.1, "mean_absolute_difference_in_changes_between_members_as_percent_of_their_mean_size": null}}}]}